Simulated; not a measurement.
{"formula": "K3Nb3O6(BO3)2", "space_group": "P31m", "property": "band gap", "method": {"name": "HSE06, without phonons or spin–orbit coupling, but for the values that name the coupling", "program": "dft", "known_error": "In our tests on 25 oxides of early transition metals to which it gave 2 to 4 eV, HSE06 missed the measured gap, mostly an edge of absorption, by 0.4 eV on average, and was usually too wide."}, "structure": {"cell": {"a": 8.802, "c": 3.954}, "sites": [["K", "3c", 0.4039, 0, 0], ["Nb", "3c", 0.7538, 0, 0.4809], ["B", "2b", "1/3", "2/3", 0.5172], ["O", "3c", 0.1796, 0, 0.5126], ["O", "3c", 0.7379, 0, 0.0157], ["O", "6d", 0.1879, 0.6847, 0.5177]], "relaxed_in": "r²SCAN", "starting_structure": "a calculated one from the Materials Project"}, "values": {"band_gap_eV": 3.92, "gap_type": "indirect", "valence_top_at": "L", "conduction_bottom_at": "Γ", "least_direct_gap_eV": 3.97, "least_direct_gap_at": "Γ", "band_gap_with_spin_orbit_eV": 3.92}, "ground_state": {"method": "r²SCAN", "program": "dft", "energy_above_hull_meV_per_atom": 0, "band_gap_eV": 2.93, "magnetic_order": "none"}, "notes_on_the_results": {"notes": ["Spin–orbit coupling doesn't change the gap in r²SCAN on this structure, and so is taken not to change HSE06's."]}, "run_times": {"this_property": ["HSE06 single point with band energies (20 atoms, 54 k-points, bands at 2 k-points): 30 s on 16 vCPUs (AMD EPYC).", "r²SCAN+SOC single point with band energies (20 atoms, 54 k-points, with a search for the band edges over many further k-points): 29 s on 16 vCPUs (AMD EPYC).", "Together these used 16 vCPU-minutes.", "Of these, the runs added for a study of the band edges with spin–orbit coupling (methods run: r²SCAN+SOC) used 7.7 vCPU-minutes.", "A calculation may also rest on runs that weren't added for it."]}}